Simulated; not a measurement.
{"formula": "GeO2", "space_group": "P4_2/mnm", "property": "a dopant's or impurity's charge states, levels and formation energy", "of": {"defect": "As on Ge's site"}, "series": ["Guests on Ge's site in GeO2 (P4_2/mnm)", "As on Ge's site in different crystals"], "results": {"r²SCAN": {"method": {"name": "r²SCAN supercell at one k-point, searched from several starting structures in PBEsol, corrected for its size, and set against HSE06's band edges, with the energies of the states that are stable or nearly so from a larger supercell of 234 atoms", "program": "VASP 6.6.1 for the supercells and the alignment of the band edges, and our DFT code for the host's permittivities, gap in HSE06 and competing phases, with our own scripts for the search, the relaxations and the size correction", "known_error": "As it's run here, 16 levels of single donors were 0.12 eV from measured ones on average, or 39% of their mean depth. It gave no value for 4 more, which may be the harder ones. The tests of the method as it's run here weren't blind: the calculation, and our rules for which values count, were refined after results on those cases had been seen, though nothing was fitted to them. With earlier builds and no larger supercell, a blind test missed our pass mark on 20 donors, whose depths were 0.15 eV from measured ones on average (75% of the mean depth). Formation energies were checked only for 8 interstitial 3d metals in Si, and were 0.43 eV (16%) from measured ones on average, and mostly too low.", "formation_energies": "They are VASP's, all raised by 0.05 eV, which is our DFT code's difference from it on single points at a charge of +1, each with its own elements. That is because VASP's PAW files here are lighter."}, "values": {"host_band_gap_in_HSE06_eV": 3.76, "stable_charges": [1, 0], "further_charges_may_be_stable": true, "transition_levels": [{"charges": "+1/0", "above_valence_band_eV": null, "below_conduction_band_eV": null}], "formation_energy_with_fermi_level_at_valence_band_top_eV": {"+1": -1.98, "0": null, "-1": 5.43}, "formation_energy_with_fermi_level_in_mid_gap_eV": -0.1, "growth_for_these_energies": {"favours_the_defect": "most", "chemical_potentials_from_elements_at_0_K_eV": {"As": -1.45, "Ge": -3.17}, "in_equilibrium_with": ["solid As₂O₃ from the Materials Project", "solid GeAs₂O₇ (structure by analogy)"]}, "unpaired_electrons": {"+1": 0, "0": 1}}, "bader_charges": {"method": "Bader's partition of r²SCAN's density in our DFT code, on VASP's structures and spins, in units of e. They are usually much smaller than formal charges.", "by_the_cell's_charge": {"+1": {"guest": 2.94, "atom_that_it_replaces": 2.61, "nearest_neighbours": [{"element": "O", "count": 6, "mean_charge": -1.26, "in_the_perfect_crystal": -1.3}]}}}, "second_code": {"method": "Our DFT code repeated the stable states in r²SCAN as single points on VASP's structures and spins, with its own PAW files and its own energies of the elements. It then searched each for a lower electronic state, with the spin free and the atoms held. The structures, the band edges, any change in a larger supercell and any hydrogen-like estimate are taken from the first calculation, so those aren't checked. For a localised carrier only the closed shell at its structure was repeated, since its energy is taken from that.", "formation_energy_from_the_elements_in_mid_gap": {"VASP_eV": 1.57, "dft_eV": 1.62, "difference_as_percent": 3.3}, "search_by_charge": {"+1": "It found no state more than 0.05 eV lower."}}}, "HSE06": {"method": {"name": "HSE06 supercell at one k-point, with the atoms relaxed from where r²SCAN left them after a search in PBEsol, and corrected for its size, with r²SCAN's changes of energy in a larger supercell of 234 atoms", "program": "Our DFT code, after the semilocal runs in VASP 6.6.1, with our own scripts for the search, the relaxations and the size correction", "known_error": "As it's run here, 19 levels of single donors were 0.10 eV from measured ones on average, or 32% of their mean depth. It gave no value for 1 more, which may be the harder ones. The tests of the method as it's run here weren't blind: the calculation, and our rules for which values count, were refined after results on those cases had been seen, though nothing was fitted to them. With an earlier build of VASP, no larger supercell and the atoms held, a blind test missed our pass mark on 20 donors, whose depths were 0.13 eV from measured ones on average (59% of the mean depth)."}, "values": {"host_band_gap_eV": 3.78, "stable_charges": null, "transition_levels": [{"charges": "+1/-1", "above_valence_band_eV": null, "below_conduction_band_eV": null}]}}, "DD-RSH-CAM": {"method": {"name": "DD-RSH-CAM supercell at one k-point, with the atoms relaxed from where r²SCAN left them after a search in PBEsol, and corrected for its size, with r²SCAN's changes of energy in a larger supercell of 234 atoms", "program": "Our DFT code, after the semilocal runs in VASP 6.6.1, with our own scripts for the search, the relaxations and the size correction", "known_error": "As it's run here, 20 levels of single donors were 0.15 eV from measured ones on average, or 50% of their mean depth, and mostly too deep. The tests of the method as it's run here weren't blind: the calculation, and our rules for which values count, were refined after results on those cases had been seen, though nothing was fitted to them. With an earlier build of VASP, no larger supercell and the atoms held, a blind test missed our pass mark on 17 donors, whose depths were 0.19 eV from measured ones on average (79% of the mean depth)."}, "values": {"host_band_gap_eV": 5.19, "stable_charges": [1, -1], "further_charges_may_be_stable": true, "transition_levels": [{"charges": "+1/-1", "above_valence_band_eV": 4.74, "below_conduction_band_eV": 0.46}]}}}, "agreement": "The functionals r²SCAN and DD-RSH-CAM agree that this defect can turn positive (a donor level), but not on whether it can also turn negative (an acceptor level): in r²SCAN it is stable at a charge of +1 and 0; in DD-RSH-CAM at +1 and −1. A level counts here however deep it is, and needn't dope the crystal. Further charges may be stable in each. The defect has no settled list of charges in HSE06. No level has a value in two of them. Levels that aren't settled in r²SCAN and HSE06 are left out of this comparison, and may differ more. These results aren't independent: the hybrids start from r²SCAN's structures and spins, or from each other's, and try no other charge, and r²SCAN takes HSE06's band edges.", "formation_energy_from_the_elements_in_mid_gap": {"about": "The guest comes from its element at 0 K, and any atom that it replaces returns to its own, so no compound limits their chemical potentials. The Fermi level is in the middle of HSE06's gap, and each method has its own lowest charge there. The elements have r²SCAN's structures and magnetic orders in each method, but for weak moments and moves worth under 0.05 eV, and any change that r²SCAN found in a larger supercell is added in each. Unless it's noted otherwise, the r²SCAN and rev-vdW-DF2 values are VASP's, shifted by our DFT code's difference from it on single points in r²SCAN. The HSE06 value comes from the same code and supercells as its levels, with no dispersion forces. The rev-vdW-DF2 value comes from single points in VASP on r²SCAN's structures and spins, at each charge within 0.5 eV of the lowest in r²SCAN. HSE06's and rev-vdW-DF2's formation energies haven't been checked against measurements.", "r²SCAN": {"program": "VASP, shifted towards our DFT code", "charge": 1, "energy_eV": 1.62}, "HSE06": {"program": "our DFT code", "charge": 1, "energy_eV": 1.53, "by_charge_with_fermi_level_at_valence_band_top_eV": {"+1": -0.35}}, "rev-vdW-DF2": {"program": "VASP, shifted towards our DFT code", "charge": 1, "energy_eV": 1.35}, "agreement": {"on_the_sign": "they agree", "spread_eV": 0.27, "spread_as_percent_of_the_mean_size": 18}}, "explaining_quantities": {"about": "These are for the first supercell, and the charges that came out stable, except those whose energy is only an estimate. Each functional relaxes from the last one's structure, and stops once it's predicted to gain under 8 meV more (16 in r²SCAN, after its first step), so distances may be a few hundredths of an Å off its own minimum, or still the last one's. One k-point can split bonds that should be equal, by as much as 6% for a soft centre in a narrow gap, and so a splitting of that size doesn't show a real distortion. A guest's move off its site may be false too. Orbitals are Kohn–Sham ones at the supercell's one k-point, which misses the band edges, and count from that functional's own valence-band top with no correction for the cell's charge, so they aren't transition levels. The nearest atoms needn't all be bonded.", "host_band_edges_on_r²SCAN's_structure_with_the_mean_potentials_aligned": {"r²SCAN": {"valence_band_top_eV": 0.0, "conduction_band_bottom_eV": 2.48}, "HSE06": {"valence_band_top_eV": -0.94, "conduction_band_bottom_eV": 2.82}}, "host_static_permittivity_in_r²SCAN_principal_values": [10.5, 14.3, 14.3], "r²SCAN": {"moments_and_shares": "within VASP's atomic spheres", "nearest_atoms_of_the_replaced_atom_Å": {"O": [1.88, 1.88, 1.88, 1.88, 1.9, 1.9]}, "by_charge": {"+1": {"no_atom_moved_in_this_functional": true, "nearest_atoms_Å": {"O": [1.83, 1.83, 1.83, 1.83, 1.86, 1.86]}, "guest_off_its_site_Å": 0.0, "largest_move_of_a_host_atom_Å": 0.05, "the_cell's_moment_μB": 0, "highest_filled_orbital": {"eV": -0.23, "percent_on_the_guest": 0}, "lowest_empty_orbital": {"eV": 3.17, "percent_on_the_guest": 12}}, "0": {"is_settled": false, "nearest_atoms_Å": {"O": [1.93, 1.93, 1.93, 1.93, 1.94, 1.94]}, "guest_off_its_site_Å": 0.0, "largest_move_of_a_host_atom_Å": 0.06, "percent_of_the_trapped_carrier_on_the_guest": 29}}}, "HSE06": {"moments_and_shares": "Hirshfeld's and Voronoi's, in our DFT code", "nearest_atoms_of_the_replaced_atom_Å": {"O": [1.88, 1.88, 1.88, 1.88, 1.91, 1.91]}, "by_charge": {"+1": {"is_settled": false, "nearest_atoms_Å": {"O": [1.83, 1.83, 1.83, 1.83, 1.86, 1.86]}, "guest_off_its_site_Å": 0.0, "largest_move_of_a_host_atom_Å": 0.05, "the_cell's_moment_μB": 0, "highest_filled_orbital": {"eV": -0.23, "percent_on_the_guest": 0}, "lowest_empty_orbital": {"eV": 4.59, "percent_on_the_guest": 8}}, "-1": {"is_settled": false, "nearest_atoms_Å": {"O": [2.03, 2.04, 2.04, 2.04, 2.05, 2.05]}, "guest_off_its_site_Å": 0.0, "largest_move_of_a_host_atom_Å": 0.18, "the_cell's_moment_μB": 0, "highest_filled_orbital": {"eV": 2.4, "percent_on_the_guest": 26}, "lowest_empty_orbital": {"eV": 5.03, "percent_on_the_guest": 1}}}}, "DD-RSH-CAM": {"moments_and_shares": "Hirshfeld's and Voronoi's, in our DFT code", "nearest_atoms_of_the_replaced_atom_Å": {"O": [1.87, 1.87, 1.87, 1.87, 1.92, 1.92]}, "by_charge": {"+1": {"nearest_atoms_Å": {"O": [1.82, 1.82, 1.82, 1.82, 1.86, 1.86]}, "guest_off_its_site_Å": 0.0, "largest_move_of_a_host_atom_Å": 0.06, "the_cell's_moment_μB": 0, "highest_filled_orbital": {"eV": -0.23, "percent_on_the_guest": 0}, "lowest_empty_orbital": {"eV": 6.15, "percent_on_the_guest": 6}}, "-1": {"nearest_atoms_Å": {"O": [2.05, 2.05, 2.05, 2.05, 2.06, 2.06]}, "guest_off_its_site_Å": 0.0, "largest_move_of_a_host_atom_Å": 0.18, "the_cell's_moment_μB": 0, "highest_filled_orbital": {"eV": 2.84, "percent_on_the_guest": 28}, "lowest_empty_orbital": {"eV": 6.56, "percent_on_the_guest": 1}}}}}, "structure": {"host": {"relaxed_in": "r²SCAN", "relaxed_by": "our DFT code", "cell": {"a": 4.412, "c": 2.87}, "sites": [["Ge", "2a", 0, 0, 0], ["O", "4f", 0.3061, 0.3061, 0]], "starting_structure": "a measured one from the Crystallography Open Database"}, "defect_in_r²SCAN": {"supercell_vectors_Å": [[0.0, 8.823, -5.74], [8.823, 0.0, -5.74], [-8.823, 0.0, -5.74]], "the_16_nearest_atoms_from_the_guest_by_charge_Å": {"+1": [["O", 0.84, -0.85, -1.39], ["O", -0.84, 0.84, -1.39], ["O", 0.84, -0.84, 1.39], ["O", -0.84, 0.84, 1.39], ["O", 1.32, 1.31, 0.0], ["O", -1.32, -1.31, 0.0], ["Ge", 0.0, 0.0, -2.88], ["Ge", 0.0, 0.0, 2.88], ["O", 3.06, -1.34, 0.0], ["O", -3.06, 1.34, 0.0], ["O", -1.35, 3.06, 0.0], ["O", 1.35, -3.06, 0.0], ["O", 1.34, 1.34, -2.86], ["O", -1.34, -1.34, -2.87], ["O", 1.34, 1.34, 2.87], ["O", -1.34, -1.34, 2.87]], "0, not settled": [["O", 0.87, -0.87, 1.49], ["O", 0.87, -0.87, -1.49], ["O", -0.87, 0.87, -1.49], ["O", -0.87, 0.87, 1.49], ["O", 1.37, 1.37, 0.0], ["O", -1.38, -1.37, 0.0], ["Ge", 0.0, 0.0, -2.9], ["Ge", 0.0, 0.0, 2.9], ["O", -3.05, 1.34, 0.0], ["O", 3.05, -1.34, 0.0], ["O", 1.34, -3.05, 0.0], ["O", -1.34, 3.06, 0.0], ["Ge", -2.22, 2.22, -1.44], ["Ge", 2.22, -2.22, 1.44], ["Ge", -2.22, 2.22, 1.44], ["Ge", 2.22, -2.22, -1.44]]}}}, "notes": {"on all the methods": ["Charges from +1 to −1 were calculated, in a supercell of 96 atoms whose images lie 10.5 Å apart. There, at one mean-value k-point, away from Γ, VASP relaxed 31 defect structures with PBEsol, and then, with r²SCAN, the best at each charge that the defect held. A relaxation stops, often at its first step in the second functional, once it is predicted to gain under 4 meV more in the first or 8 meV in the second (16 after its first step), and that gain is counted. One that runs out of steps may have up to 50 meV left. The size correction (after Kumagai and Oba) uses a static permittivity of 10.5 to 14.3 by axis. Of the structures in PBEsol, 20 began from random distortions, at charges of +1, 0 and −1, and one of these came to no usable end. Where PBEsol left other forms near the best there, the lowest few were relaxed in r²SCAN too. That stage found no clearly lower state that is counted.", "Only the nearest neighbours are listed, so longer bonds may be left out.", "Every value leaves out spin–orbit coupling, which in r²SCAN hardly changes the host's gap.", "The host was relaxed with its symmetry kept. On a coarser k-mesh that both codes took, VASP's gap with the supercell's PAW files differs from our DFT code's in HSE06 by −0.042 eV (−1.1%), and in DD-RSH-CAM by −0.134 eV (−2.6%). The conduction-band bottom is set by our DFT code's gap, so depths below it from VASP's cells would change by as much against VASP's own.", "DD-RSH-CAM's share of exact exchange comes from the electronic permittivity in r²SCAN, and wasn't made self-consistent. Fitted to the screening in the random-phase approximation on r²SCAN's bands, its inverse range is 1.53 Å⁻¹.", "The search can still miss a lower structure. In 91 settled defects of a random sample, twelve further random starting structures at each charge that they held lowered the least energy at some Fermi level by over 0.1 eV in 11, in r²SCAN's first supercell. The median of those falls was 0.4 eV (17% of the gap), and the largest 1.9 eV. Counting unstable charges too, 27 of 424 states fell by over 0.1 eV. This record's values include no such further random structures.", "To scale any error here, 0.1 eV is 2.7% of this crystal's gap in HSE06. The tests and other runs of ours that the methods' notes cite mostly used earlier builds of the programs."], "on r²SCAN": ["Aligned by the mean electrostatic potential, HSE06's valence-band top lies 0.94 eV below r²SCAN's, and its conduction-band bottom 0.34 eV above r²SCAN's, whose gap is 2.48 eV with the supercell's settings. Unless it is said below, a deep level stays put while those edges move, so its depth changes by that edge's shift.", "With r²SCAN, VASP also relaxed the states that are stable or nearly so in a larger supercell, of 234 atoms whose images lie 13.5 Å apart, and corrected them likewise. That changed their energies by −0.01 eV at +1 and −0.04 eV at 0 with the electron trapped. The results include those changes, while the structures and the relaxation that follows a capture are the first cell's. Any other charge takes the change of the nearest one that was repeated without a trapped carrier. Counting from the valence-band top, the first cell alone gave (+1/0) at 3.35 eV. Not all of that is settled.", "It isn't known whether the defect can turn negative.", "At a charge of +1, it has 6 O at 1.83 to 1.86 Å, where Ge had 6 O at 1.88 to 1.91 Å. At a charge of 0 the defect has the localised electron. 29% of its orbital is on one As, with 50% in all on six O nearby. The As's 6 bonds to O, of 1.83 to 1.86 Å, lengthen by 0.09 Å.", "The following capture's numbers are only for information, and aren't settled, since the energy of one of its two charges isn't. At a charge of 0 the defect can capture a hole from the valence-band top, which frees 3.33 eV. The atoms then move, by 1.2 amu^½ Å in mass-weighted distance, and give 1.23 eV to phonons, so the emission peaks at 2.09 eV. Of that relaxation, 0.34 eV is the correction for the cell's size, mostly for the ions' polarisation beyond it. The motion and its forces are only those within the cell. By the forces that set off that motion, the phonons' mean energy is 82 meV, and so the Huang–Rhys factor is 15. That makes the band 0.75 eV wide at half its height in the cold, and 0.78 eV at 300 K. The two states' parabolas cross 0.89 eV up, which is the classical barrier to capture without light. Any error in HSE06's gap passes into these energies.", "At a charge of 0 the electron is loosely trapped. In our tests such ones came out up to 1.1 eV deeper than in HSE06, so that charge's energy and levels aren't settled.", "These numbers aren't settled, and are only for information. With the Fermi level at the valence-band top, the formation energy came out at 1.34 eV at a charge of 0. A localised carrier's energy is from an orbital of the distorted cell without it, and moves with its band edge from r²SCAN to HSE06. Counted from the valence-band top, the runs put the level (+1/0) at 3.33 eV.", "O₂ is taken as no richer than at 1000 K and 1 bar, and all else is at 0 K. With the Fermi level less than 1.98 eV above the valence-band top its energy is below zero, so it would form until it had pushed the Fermi level back.", "HSE06 often makes so wide a gap too narrow, by a few tenths of an eV or, in the widest, by over 2 eV, so levels may lie further from one edge or both than is given, and one just inside the true gap may be missed. The edges' error also passes into the formation energies of charged states, and of those with a shallow or localised carrier.", "The chemical potentials rest on energies at 0 K in r²SCAN, by our DFT code, of the elements, the host and any competing phases, each relaxed within its symmetry and searched for lower magnetic states in small cells. Those phases were picked from lists of known and predicted crystals by earlier calculations and learned potentials' estimates, so one may have been missed. Unmeasured cells that seem to be only the host with a little of the guest weren't counted.", "The potentials depend on a compound of which our lists have no measured structure. If it isn't really so stable, the defect would usually cost less."], "on HSE06": ["Our DFT code then relaxed the perfect cell and four of the defect's structures in HSE06, on the same lattice. The perfect cell's atoms moved by up to 0.01 Å, which gained 0.04 eV, and the defect's structures were given the same moves beforehand. The valence-band top and the gap of 3.78 eV are HSE06's by our DFT code for the crystal's own cell, whose atoms were relaxed likewise, but on a k-mesh and with its symmetry kept. That widened the gap by 0.02 eV.", "At each structure's end our DFT code searched for a lower electronic state, with the net spin free. The atoms were held in that search, so it can miss a state that is lower only once they have moved. For the states that count it found none more than 0.03 eV lower.", "With r²SCAN, VASP also relaxed the states that are stable or nearly so in a larger supercell, of 234 atoms whose images lie 13.5 Å apart, and corrected them likewise. That changed their energies by −0.01 eV at +1 and −0.04 eV at 0. HSE06 wasn't run in that cell, and its energies at those charges are given the same changes. Any other charge takes the change of the nearest one that was repeated without a trapped carrier. Where its own electron is spread and not trapped, that state takes the change of the one without it.", "As the Fermi level rises through the gap, the defect's charge seems to go from +1 to −1. (+1/−1) isn't settled: at a charge of 0, the study in r²SCAN, with self-interaction taken out, traps its electron, and the hybrid binds it less than that study does, and by under 0.6 eV if at all, starting from a structure from that study. Whatever that state's energy, the charges +1 and −1 cross 3.64 eV above the valence-band top and 0.14 eV below the conduction-band bottom, so the donor level is at least that deep. The charge of −1 may not be stable at all, since the state at a charge of 0 may lie lower.", "Counting from the valence-band top, the study from r²SCAN's energies, in HSE06's gap of 3.76 eV on r²SCAN's structure, has (+1/0) at 3.33 eV. That study's energy at a charge of 0 isn't plain r²SCAN's, whose self-interaction tends to spread a carrier. The trapped electron's energy is taken from its orbital, as calculated in the same structure without that carrier. Not all of that study's levels are settled.", "At a charge of +1, it has 6 O at 1.83 to 1.86 Å, where Ge had 6 O at 1.87 to 1.92 Å. At a charge of −1, it has 6 O at 2.04 Å, where Ge had 6 O at 1.87 to 1.92 Å.", "The defect's own relaxation in HSE06 gained 0.01 eV at +1 and 0.04 eV at −1. With self-interaction taken out, the study in r²SCAN traps an electron 0.43 eV from the conduction-band bottom, at a charge of 0. Methods can differ by half an eV or more on such a carrier, even on one structure.", "These further numbers aren't settled. A state at a charge of 0 isn't counted, since a carrier is bound less than in r²SCAN with its self-interaction taken out. If it is counted, then by HSE06's own states, at +1, 0 and −1, (+1/0) lies 0.04 eV inside the conduction band.", "No starting structure put a second electron into the first one's distortion, so a state with two may lie lower than any here, which would deepen its level or add one.", "HSE06 often makes so wide a gap too narrow, by a few tenths of an eV or, in the widest, by over 2 eV, so levels may lie further from one edge or both than is given, and one just inside the true gap may be missed."], "on DD-RSH-CAM": ["Our DFT code then relaxed the perfect cell and four of the defect's structures in DD-RSH-CAM, on the same lattice. The perfect cell's atoms moved by up to 0.01 Å, which gained 0.12 eV, and the defect's structures were given the same moves beforehand. The valence-band top and the gap of 5.19 eV are DD-RSH-CAM's by our DFT code for the crystal's own cell, whose atoms were relaxed likewise, but on a k-mesh and with its symmetry kept. That widened the gap by 0.04 eV. DD-RSH-CAM's share of exact exchange falls from 100% at short range to 25% at long range, which is the inverse of the crystal's electronic permittivity, and is half way between at 0.3 Å.", "At each structure's end our DFT code searched for a lower electronic state, with the net spin free. The atoms were held in that search, so it can miss a state that is lower only once they have moved. For the states that count it found none more than 0.03 eV lower.", "With r²SCAN, VASP also relaxed the states that are stable or nearly so in a larger supercell, of 234 atoms whose images lie 13.5 Å apart, and corrected them likewise. That changed their energies by −0.01 eV at +1 and −0.04 eV at 0. DD-RSH-CAM wasn't run in that cell, and its energies at those charges are given the same changes. Any other charge takes the change of the nearest one that was repeated without a trapped carrier. Where its own electron is spread and not trapped, that state takes the change of the one without it.", "As the Fermi level rises through the gap, the defect's charge goes from +1 to −1. (+1/−1) lies 4.74 eV above the valence-band top and 0.46 eV below the conduction-band bottom. It takes more than one electron at once (negative U), and there the charge 0 lies 0.25 eV higher.", "Counting from the valence-band top, the study from r²SCAN's energies, in HSE06's gap of 3.8 eV, has (+1/0) at 3.33 eV. That puts (+1/0) 0.43 eV below HSE06's conduction-band bottom. That study's energy at a charge of 0 isn't plain r²SCAN's, whose self-interaction tends to spread a carrier. The trapped electron's energy is taken from its orbital, as calculated in the same structure without that carrier. Not all of that study's levels are settled.", "At a charge of +1, it has 6 O at 1.82 to 1.86 Å, where Ge had 6 O at 1.87 to 1.92 Å. At a charge of −1, it has 6 O at 2.05 Å, where Ge had 6 O at 1.87 to 1.92 Å.", "The defect's own relaxation in DD-RSH-CAM gained 0.02 eV at +1, 0.05 eV at 0 and 0.08 eV at −1. With self-interaction taken out, the study in r²SCAN traps an electron 0.43 eV from the conduction-band bottom, at a charge of 0. Methods can differ by half an eV or more on such a carrier, even on one structure.", "The following capture's numbers are only for information, and aren't settled, since one of its two states isn't counted as stable. At a charge of −1 the defect can capture a hole from the valence-band top, which frees 4.49 eV. The atoms then move, by 1.4 amu^½ Å in mass-weighted distance, and give 1.26 eV to phonons, so the emission peaks at 3.23 eV. Of that relaxation, 0.34 eV is the correction for the cell's size, mostly for the ions' polarisation beyond it. The motion and its forces are only those within the cell. By the forces that set off that motion, the phonons' mean energy is 79 meV, and so the Huang–Rhys factor is 16. That makes the band 0.74 eV wide at half its height in the cold, and 0.78 eV at 300 K. The two states' parabolas cross 2.1 eV up, which is the classical barrier to capture without light. Any error in DD-RSH-CAM's gap passes into these energies. This capture is at the level (0/−1), 4.49 eV above the valence-band top and 0.70 eV below the conduction-band bottom. That isn't among the levels above, since the state at a charge of 0 misses being stable by 0.25 eV where it comes nearest. In that state, with one unpaired electron, it has 6 O at 1.93 to 1.96 Å, where Ge had 6 O at 1.87 to 1.92 Å.", "No starting structure put a second electron into the first one's distortion, so a state with two may lie lower than any here, which would deepen its level or add one.", "In our tests on oxides of Zn, Cd or main-group metals, DD-RSH-CAM's gap was usually wider than the measured one, in nine of them by 0.7 eV on average. So this gap may be too wide, and levels may lie nearer one edge or both than is given."]}, "run_times": ["HSE06 single point, with a search for lower states, in our DFT code (96 atoms): 311 s on 8 vCPUs (AMD EPYC).", "HSE06 relaxation, with a search for lower states, in our DFT code, 5 runs (96 atoms): 208 to 1,780 s each on 8 vCPUs (AMD EPYC, Intel Xeon).", "HSE06 band edges of the host in our DFT code (6 atoms): 5 s on 16 vCPUs (AMD EPYC).", "HSE06 relaxation of the host's own cell in our DFT code (6 atoms): 18 s on 8 vCPUs (AMD EPYC).", "HSE06 band edges of the host in our DFT code (6 atoms): 11 s on 8 vCPUs (AMD EPYC).", "DD-RSH-CAM single point, with a search for lower states, in our DFT code, 2 runs (96 atoms): 430 to 547 s each on 8 vCPUs (AMD EPYC).", "DD-RSH-CAM relaxation, with a search for lower states, in our DFT code, 5 runs (96 atoms): 293 to 1,832 s each on 8 vCPUs (AMD EPYC, Intel Xeon).", "DD-RSH-CAM band edges of the host in our DFT code (6 atoms): 8 s on 16 vCPUs (AMD EPYC).", "DD-RSH-CAM relaxation of the host's own cell in our DFT code (6 atoms): 23 s on 8 vCPUs (AMD EPYC).", "DD-RSH-CAM band edges of the host in our DFT code (6 atoms): 26 s on 8 vCPUs (AMD EPYC).", "HSE06 single point of a reference in our DFT code, 2 runs (2 atoms): 20 to 57 s each on 8 vCPUs (AMD EPYC).", "r²SCAN single point, with a search for lower states, in our DFT code, 3 runs (96 atoms): 44 to 135 s each on 8 vCPUs (AMD EPYC, Intel Xeon).", "r²SCAN single point of a reference in our DFT code, 2 runs (2 atoms): 4 to 6 s each on 8 vCPUs (AMD EPYC)."]}